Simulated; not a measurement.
{"formula": "KAg3Se2", "space_group": "C2/m", "property": "infrared spectrum", "method": {"name": "r²SCAN, from the harmonic vibrations at Γ and the Born charges", "program": "dft", "known_error": "In our tests of r²SCAN on 200 measured infrared and Raman lines of 41 crystals, half of the frequencies were within 1.6% and nine in ten within 7%, soft ones worst, but no intensity was compared with a measurement."}, "notes": ["By symmetry, the optical modes are 12Ag + 6Bg, seen in Raman spectra alone; and 5Au + 10Bu, seen in infrared spectra alone.", "Only a few kinds of bond are examined in naming a mode's motion, so it may also stretch others.", "The lines are at their harmonic, transverse frequencies. Stability away from Γ wasn't calculated. Intensities are areas, averaged over directions and for a mole of the formula as it's written. A relative one has the largest as 100, and is null where symmetry forbids the line. Brackets give the direction of the field that is absorbed. Only the main shares of the kinetic energy are given.", "The remaining notes are on the crystal's structure and ground state.", "r²SCAN puts Cu's and Ag's filled d levels too high, so such a compound's gap is typically 0.6 to 1.1 eV too narrow, and can close."], "caution": "Some of these results are doubtful; see the notes after them.", "values": {"infrared_active_lines": 15, "strongest_line_cm-1": 104, "its_intensity_km_per_mol": 179, "total_intensity_km_per_mol": 652, "highest_polar_longitudinal_frequency_cm-1": 171, "lines": [{"frequency_cm-1": 20, "symmetry": "Au (∥ b)", "relative_intensity": 17, "raman_active": false, "kinetic_energy": "Ag 79%, Se 20%"}, {"frequency_cm-1": 28, "symmetry": "Bg", "relative_intensity": null, "raman_active": true, "kinetic_energy": "Ag 63%, Se 33%"}, {"frequency_cm-1": 36, "symmetry": "Bu (⊥ b)", "relative_intensity": 0, "raman_active": false, "kinetic_energy": "Ag 96%"}, {"frequency_cm-1": 40, "symmetry": "Ag", "relative_intensity": null, "raman_active": true, "kinetic_energy": "Ag 81%, Se 16%"}, {"frequency_cm-1": 47, "symmetry": "Ag", "relative_intensity": null, "raman_active": true, "kinetic_energy": "Ag 73%, Se 22%"}, {"frequency_cm-1": 48, "symmetry": "Bu (⊥ b)", "relative_intensity": 6, "raman_active": false, "kinetic_energy": "Ag 86%"}, {"frequency_cm-1": 57, "symmetry": "Bg", "relative_intensity": null, "raman_active": true, "kinetic_energy": "Ag 52%, Se 48%"}, {"frequency_cm-1": 58, "symmetry": "Ag", "relative_intensity": null, "raman_active": true, "kinetic_energy": "Ag 85%"}, {"frequency_cm-1": 64, "symmetry": "Bu (⊥ b)", "relative_intensity": 27, "raman_active": false, "kinetic_energy": "K 83%"}, {"frequency_cm-1": 64, "symmetry": "Au (∥ b)", "relative_intensity": 0, "raman_active": false, "kinetic_energy": "Ag 51%, Se 45%"}, {"frequency_cm-1": 73, "symmetry": "Ag", "relative_intensity": null, "raman_active": true, "kinetic_energy": "Ag 60%, Se 38%"}, {"frequency_cm-1": 74, "symmetry": "Bu (⊥ b)", "relative_intensity": 0, "raman_active": false, "kinetic_energy": "Ag 74%, Se 25%"}, {"frequency_cm-1": 77, "symmetry": "Au (∥ b)", "relative_intensity": 17, "raman_active": false, "kinetic_energy": "Ag 45%, K 36%, Se 19%", "motion": "stretches Ag–Se"}, {"frequency_cm-1": 79, "symmetry": "Ag", "relative_intensity": null, "raman_active": true, "kinetic_energy": "K 90%"}, {"frequency_cm-1": 82, "symmetry": "Bg", "relative_intensity": null, "raman_active": true, "kinetic_energy": "K 59%, Ag 33%"}, {"frequency_cm-1": 83, "symmetry": "Bu (⊥ b)", "relative_intensity": 5, "raman_active": false, "kinetic_energy": "Ag 61%, Se 32%"}, {"frequency_cm-1": 84, "symmetry": "Ag", "relative_intensity": null, "raman_active": true, "kinetic_energy": "Ag 81%"}, {"frequency_cm-1": 90, "symmetry": "Bg", "relative_intensity": null, "raman_active": true, "kinetic_energy": "Ag 76%, K 17%"}, {"frequency_cm-1": 96, "symmetry": "Ag", "relative_intensity": null, "raman_active": true, "kinetic_energy": "Ag 94%"}, {"frequency_cm-1": 104, "symmetry": "Au (∥ b)", "relative_intensity": 100, "raman_active": false, "kinetic_energy": "K 50%, Se 37%"}, {"frequency_cm-1": 108, "symmetry": "Bu (⊥ b)", "relative_intensity": 46, "raman_active": false, "kinetic_energy": "K 85%"}, {"frequency_cm-1": 111, "symmetry": "Bg", "relative_intensity": null, "raman_active": true, "kinetic_energy": "Se 57%, Ag 24%, K 20%", "motion": "stretches Ag–Se"}, {"frequency_cm-1": 117, "symmetry": "Ag", "relative_intensity": null, "raman_active": true, "kinetic_energy": "K 91%"}, {"frequency_cm-1": 133, "symmetry": "Bu (⊥ b)", "relative_intensity": 60, "raman_active": false, "kinetic_energy": "Se 57%, Ag 41%", "motion": "stretches Ag–Se"}, {"frequency_cm-1": 134, "symmetry": "Bg", "relative_intensity": null, "raman_active": true, "kinetic_energy": "Ag 52%, Se 48%", "motion": "stretches Ag–Se"}, {"frequency_cm-1": 136, "symmetry": "Ag", "relative_intensity": null, "raman_active": true, "kinetic_energy": "Se 76%, Ag 23%", "motion": "stretches Ag–Se"}, {"frequency_cm-1": 144, "symmetry": "Au (∥ b)", "relative_intensity": 9, "raman_active": false, "kinetic_energy": "Ag 50%, Se 49%", "motion": "stretches Ag–Se"}, {"frequency_cm-1": 146, "symmetry": "Bu (⊥ b)", "relative_intensity": 72, "raman_active": false, "kinetic_energy": "Se 53%, Ag 42%", "motion": "stretches Ag–Se"}, {"frequency_cm-1": 156, "symmetry": "Ag", "relative_intensity": null, "raman_active": true, "kinetic_energy": "Se 78%, Ag 20%", "motion": "stretches Ag–Se"}, {"frequency_cm-1": 157, "symmetry": "Bu (⊥ b)", "relative_intensity": 2, "raman_active": false, "kinetic_energy": "Se 87%", "motion": "stretches Ag–Se"}, {"frequency_cm-1": 164, "symmetry": "Ag", "relative_intensity": null, "raman_active": true, "kinetic_energy": "Se 55%, Ag 45%", "motion": "stretches Ag–Se"}, {"frequency_cm-1": 170, "symmetry": "Bu (⊥ b)", "relative_intensity": 2, "raman_active": false, "kinetic_energy": "Se 57%, Ag 43%", "motion": "stretches Ag–Se"}, {"frequency_cm-1": 170, "symmetry": "Ag", "relative_intensity": null, "raman_active": true, "kinetic_energy": "Se 73%, Ag 27%", "motion": "stretches Ag–Se"}]}, "structure": {"cell": {"a": 16.548, "b": 4.363, "c": 8.874, "beta": 115.11}, "sites": [["K", "4i", 0.1347, 0, 0.0493], ["Ag", "4i", 0.0574, 0, 0.4048], ["Ag", "4i", 0.3123, 0, 0.563], ["Ag", "4i", 0.4074, 0, 0.3539], ["Se", "4i", 0.2037, 0, 0.7089], ["Se", "4i", 0.4843, 0, 0.79]], "relaxed_in": "r²SCAN", "starting_structure": "a measured one from the Crystallography Open Database"}, "ground_state": {"method": "r²SCAN", "program": "dft", "energy_above_hull_meV_per_atom": 0, "magnetic_order": "none"}, "notes_on_the_results": {"notes": ["The Born charges, as means over directions and each element's atoms, are 1.41 for K, 1.04 for Ag and −2.27 for Se. A line's dipole needn't follow from the mean Born charges, since their principal values run from 1.17 to 1.87 for K, from 0.30 to 1.57 for Ag and from −2.93 to −1.85 for Se.", "The lowest vibration at Γ, at 20 cm⁻¹, is too near zero to tell whether the crystal would distort.", "The remaining notes are on the crystal's structure and ground state.", "Learned potentials relaxed some other structures of this formula and put them higher, and DFT didn't calculate them, so one may still be lower."]}, "run_times": {"this_property": ["r²SCAN DFPT Γ-point phonons, permittivity and Born charges with their ground state (12 atoms, 144 k-points, further k-points of its own for the field's response): 6.1 min on 16 vCPUs (Intel Xeon).", "r²SCAN DFPT Γ-point phonons with their ground state (12 atoms, 540 k-points): 3.3 min on 16 vCPUs (AMD EPYC).", "Together these used 2.5 vCPU-hours."]}}